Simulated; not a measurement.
{"formula": "WCr7", "space_group": "R-3m", "property": "relaxed structure and formation energy", "method": {"name": "r²SCAN", "program": "dft", "known_error": "On magnetic metals in our tests, it missed measured formation enthalpies by 0.08 eV per atom and volumes by 2% on average. Its competing phases and elements may have used any of our builds. Put on one zero, their energies agreed within 0.13 meV per atom in nine of ten, but about one magnetic run in fifty ended in another state."}, "notes": ["A learned potential took the relaxation's first steps, and DFT finished it. No distortion of lower symmetry was looked for, except any that an order of spins or orbitals brings, so the crystal may be unstable against one.", "The values with spin–orbit coupling rest on a further run, with no atom moved and the spins started along c. All the others leave it out.", "The hull is built from a list of measured and predicted phases of these elements, in the same method. Most of those were relaxed by a learned potential and then loosely by DFT, which in a few left the potential's cell as it was.", "In our tests the cohesive energies of 22 transition metals missed by 0.4 eV per atom on average, and a compound carries its elements' errors in proportion.", "The states at the Fermi level are averaged over about 0.1 eV.", "A label such as Cr1 counts that element's sites, in the structure's order.", "The formation energy is relative to bcc W and antiferromagnetic bcc Cr.", "Our list of phases has no other structure of this formula, so none was compared.", "r²SCAN puts the magnetic metals Cr, Fe and Co too low in energy beside many of their compounds, so one that has been made can seem unstable, most of all where that element is among its competing phases. In our tests, the formation energies of CoSb, Co₂P, Zr₂Co, HfCo₂, FeGe, FeSi and Cr₃Si lay about 0.1 to 0.2 eV per atom above measured ones, but those of Pt's alloys with Cr or Fe (CrPt₃, FePt, FePt₃ and Fe₃Pt) lay about as far below.", "The magnetic orders were compared without spin–orbit coupling, which is strong on W, and can change which is lowest.", "r²SCAN can give a metal moments that are too large, or that the real one lacks, and can choose the wrong order."], "values": {"formation_energy_eV_per_atom": 0.076, "energy_above_hull_meV_per_atom": 76, "cohesive_energy_eV_per_atom": 3.97, "band_gap_eV": 0.0, "states_at_fermi_level_per_eV_per_atom": 0.14, "unenhanced_sommerfeld_coefficient_mJ_per_K2_per_mol_of_atoms": 0.33, "density_g_per_cm3": 8.56, "volume_Å3_per_atom": 13.28, "magnetic_order": "antiferromagnetic", "kind_of_order_is_decided_in_this_method": true, "net_moment_μB_per_formula_unit": 0.0, "formation_energy_with_spin_orbit_eV_per_atom": 0.08, "band_gap_with_spin_orbit_eV": 0.0, "states_at_fermi_level_with_spin_orbit_per_eV_per_atom": 0.13, "dimensions_of_bonding": 3, "is_polar": false, "nearest_neighbours_Å": {"Cr–Cr": 2.55, "W–Cr": 2.59}, "neighbours": {"W": "13 Cr (7 at 2.59 to 2.60 and 6 at 2.97 to 3.00 Å) and 1 W at 2.61 Å", "Cr1": "13 Cr (7 at 2.55 to 2.58 and 6 at 2.97 to 3.00 Å) and 1 W at 2.59 Å", "Cr2": "13 Cr (7 at 2.57 to 2.58 and 6 at 2.97 to 3.00 Å) and 1 W at 2.59 Å", "Cr3": "11 Cr (7 at 2.58 to 2.60 and 4 at 2.97 to 3.00 Å) and 3 W (1 at 2.60, 1 at 2.97 and 1 at 3.00 Å)"}, "lowest_mixture_of_other_formulas": [{"formula": "Cr", "share_of_atoms": 0.875}, {"formula": "W", "share_of_atoms": 0.125}], "energy_above_that_mixture_meV_per_atom": 76}, "structure": {"cell": {"a": 8.434, "c": 10.347}, "sites": [["W", "6c", 0, 0, 0.1263], ["Cr", "6c", 0, 0, 0.3766], ["Cr", "18h", 0.166, 0.834, 0.458], ["Cr", "18h", 0.166, 0.834, 0.7078]], "relaxed_in": "r²SCAN", "before_relaxation": {"source": "a calculated one from the Alexandria database", "space_group": "R-3m", "cell": {"a": 8.2, "c": 10.095}, "sites": [["W", "6c", 0, 0, 0.1296], ["Cr", "6c", 0, 0, 0.379], ["Cr", "18h", 0.1641, 0.8359, 0.4571], ["Cr", "18h", 0.1649, 0.8351, 0.7065]]}}, "notes_on_the_results": {"notes": ["It has no gap, as the valence and conduction bands overlap, by at least 0.46 eV.", "With spin–orbit coupling it has no gap, as the valence and conduction bands overlap by at least 0.40 eV. Without it there is none, as they overlap by at least 0.46 eV. The two overlaps come from different k-points, so a change in them needn't all be the coupling's."]}, "run_times": {"relaxation_and_ground_state": ["The learned potential PET-OMat, first guess at the structure, which DFT may not use (16 atoms): 5 s on 4 vCPUs (AMD EPYC).", "r²SCAN single point, 33 runs (16 atoms): from 14 s (6×6×6 k-mesh, light settings) to 66 s (175 k-points, spin-polarised, light settings) on 4 vCPUs (Intel Xeon), summing to 23 min.", "r²SCAN single point, 66 runs: from 14 s (16 atoms, 500 k-points) to 1.9 min (16 atoms, 196 k-points, spin-polarised, light settings) on 16 vCPUs, summing to 44 min.", "r²SCAN relaxation, 3 runs (16 atoms): from 8 s (196 k-points, 6 steps) to 33 s (256 k-points, spin-polarised, 7 steps) on 16 vCPUs, summing to 50 s.", "r²SCAN single point with band energies, 4 runs (16 atoms, 500 k-points, spin-polarised): from 31 s (bands at 21 k-points) to 85 s (bands at 371 k-points) on 16 vCPUs, summing to 3.6 min.", "r²SCAN single point with density of states (16 atoms, 108 k-points, 864-point k-mesh for the density of states, spin-polarised): 16 s on 16 vCPUs (Intel Xeon).", "r²SCAN+SOC single point with density of states (16 atoms, 108 k-points, 864-point k-mesh for the density of states): 82 s on 16 vCPUs (Intel Xeon).", "r²SCAN+SOC single point with band energies (16 atoms, 108 k-points, bands at 10 k-points): 34 s on 16 vCPUs (Intel Xeon).", "Together these used 15 vCPU-hours."]}}